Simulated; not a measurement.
{"formula": "MnNi5", "space_group": "Cmmm", "property": "magnetic ground state among collinear orders", "method": {"name": "r²SCAN", "program": "dft", "known_error": "On metals of V to Ni other than oxides and halides in our tests, it told rightly whether a magnet has a net moment or is an antiferromagnet in 82 of 96, made strong magnets' net moments 14% too large on average, and gave moments to 13 of 22 that have no magnetic order. Its competing phases and elements may have used one too. Put on one zero, their energies agreed within 0.13 meV per atom in nine of ten, but about one magnetic run in fifty ended in another state."}, "notes": ["The moments are spins alone, and a site's is that within a sphere whose radius is about 0.4 of its atom's shortest bond.", "A label such as Ni1 counts that element's sites, in the structure's order.", "Moments that are too large can reverse the polarisation's sign, as they do in iron.", "In our tests r²SCAN made most magnetic metals' net moments too large, a few by over half. A weak moment can be several times too large, and even a large one may not be real."], "caution": "Some of these results are doubtful; see the notes after them.", "structure": {"cell": {"a": 3.525, "b": 10.567, "c": 3.529}, "sites": [["Mn", "2a", 0, 0, 0], ["Ni", "2c", 0.5, 0, 0.5], ["Ni", "4i", 0, 0.332, 0], ["Ni", "4j", 0, 0.1701, 0.5]], "relaxed_in": "r²SCAN", "starting_structure": "a calculated one from the Alexandria database"}, "values": {"magnetic_order": "ferromagnetic", "kind_of_order_is_decided_in_this_method": true, "net_moment_μB_per_formula_unit": 7.0, "magnetisation_T": 1.24, "site_moments_μB": {"Mn": 3.53, "Ni1": 0.79, "Ni2": 0.77, "Ni3": 0.73}, "spin_polarisation_at_fermi_level_percent": -50, "list_of_orders": [{"order": "parallel spins", "energy_meV_per_magnetic_atom": 0}, {"order": "spins opposed in none of the Mn–Mn pairs at 3.53 Å and half at 5.57 Å", "energy_meV_per_magnetic_atom": 29}, {"order": "spins opposed in none of the Mn–Mn pairs at 3.53 Å and all at 5.57 Å", "energy_meV_per_magnetic_atom": 53}, {"order": "spins opposed in all of the Mn–Mn pairs at 3.53 Å and half at 5.57 Å", "energy_meV_per_magnetic_atom": 79}]}, "ground_state": {"method": "r²SCAN", "program": "dft", "energy_above_hull_meV_per_atom": 7}, "notes_on_the_results": {"notes": ["By their coarse meshes of k-points, the list's energies can be several meV off.", "The polarisation is averaged over about 0.1 eV, and is negative since it favours the minority spin.", "This is the lowest state found from eight collinear starts. The list's distances and energies, per Mn or Ni atom, are from rougher runs with fewer k-points, on the structure relaxed from parallel spins. With the two compared states relaxed and with the full k-points, the best other state of short period lies 54 meV per Mn or Ni atom higher. An order that turns over less often, as with two layers up and two down, lies closer to parallel spins, at +29 meV per Mn or Ni atom in the rougher runs, but isn't counted as the best other state. The list leaves out further states, from +95 up."]}}